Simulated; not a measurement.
{"formula": "Ba2RhF8", "space_group": "C2/m", "property": "a calculation that gave no result", "of": {"calculation": "magnetocrystalline anisotropy", "settings": {"functional": "r2SCAN", "self-consistent": false}}, "method": {"name": "magnetocrystalline anisotropy, for the crystal as relaxed in r²SCAN", "program": "dft"}, "notes": ["The remaining notes are on the crystal's structure and ground state.", "r²SCAN can choose the wrong magnetic order, or give one to a crystal that really has none."], "caution": "The crystal's structure or ground state is in some doubt; see the notes after the results.", "structure": {"cell": {"a": 10.653, "b": 7.985, "c": 4.927, "beta": 109.97}, "sites": [["Ba", "4i", 0.3349, 0, 0.639], ["Rh", "2a", 0, 0, 0], ["F", "4i", 0.1084, 0, 0.7682], ["F", "4i", 0.4103, 0, 0.1931], ["F", "8j", 0.1172, 0.1687, 0.2414]], "relaxed_in": "r²SCAN", "starting_structure": "a calculated one from the Alexandria database"}, "ground_state": {"method": "r²SCAN", "program": "dft", "energy_above_hull_meV_per_atom": 52, "magnetic_order": "antiferromagnetic"}, "notes_on_the_results": {"notes": ["The anisotropy is not settled, since second variation couldn't be solved, and self-consistent runs alone aren't made for an order of so low a symmetry. The finest k-mesh has 48 points, with a smearing of 0.05 eV.", "The remaining notes are on the crystal's structure and ground state.", "Without a U, the gap in r²SCAN of a compound with moments on an open d shell can be several times too narrow.", "The ground state leaves out spin–orbit coupling, which is strong on Rh, and can change or remove the moments, and with them the order and any gap."]}, "run_times": {"this_calculation": ["r²SCAN single point with force-theorem magnetic anisotropy, stopped by an error (22 atoms, 48 k-points, spin-polarised): 53 s on 16 vCPUs (AMD EPYC).", "r²SCAN single point (22 atoms, 48 k-points, spin-polarised): 24 s on 16 vCPUs (AMD EPYC).", "pymatgen, Ewald sums of magnetic dipoles: 1 s on 4 vCPUs (AMD EPYC).", "Together these used 21 vCPU-minutes."]}}